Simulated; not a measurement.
{"formula": "Cs2Li2RhO4", "space_group": "Immm", "property": "effective masses", "method": {"name": "r²SCAN without spin–orbit coupling or phonons, as the bare bands' conductivity masses, averaged over each edge's carriers at 300 K", "program": "The DFT code and BoltzTraP2 26.3.1"}, "notes": ["A carrier's mass is the harmonic mean over directions.", "The distance to the next band is the least at one k-point, among the states within 0.1 eV of the edge.", "The masses are averaged over magnetic domains.", "The moments are held in their order, which a real crystal may have lost at 300 K. Another order, even of nearly the same energy, can halve or double a heavy mass.", "Values are capped at 50 mₑ. A heavier mass is only rough, and the interpolation's noise can make it far too light.", "The remaining notes are on the crystal's structure and ground state.", "r²SCAN can choose the wrong magnetic order, or give one to a crystal that really has none."], "caution": "Some of these results are doubtful; see the notes after them.", "values": {"electron_mass_mₑ": 16, "electron_masses_by_direction_mₑ": {"along c": 12, "along a": 14, "along b": 42}, "electron_density_of_states_mass_mₑ": 13, "effective_density_of_conduction_states_at_300_K_per_cm3": 1.2e+21, "distance_to_the_next_conduction_band_of_its_spin_eV": 0.38, "hole_mass_mₑ": 5.8, "hole_masses_by_direction_mₑ": {"along a": 2.3, "along b": 13, "along c": "over 50"}, "hole_density_of_states_mass_mₑ": 6.9, "effective_density_of_valence_states_at_300_K_per_cm3": 4.5e+20, "distance_to_the_next_valence_band_of_its_spin_eV": 0.23}, "structure": {"cell": {"a": 3.501, "b": 6.233, "c": 13.296}, "sites": [["Cs", "4i", 0, 0, 0.3596], ["Li", "4i", 0, 0, 0.1215], ["Rh", "2b", 0, 0.5, 0.5], ["O", "4g", 0, 0.1975, 0], ["O", "4j", 0.5, 0, 0.1497]], "relaxed_in": "r²SCAN", "starting_structure": "a calculated one from the Alexandria database"}, "ground_state": {"method": "r²SCAN", "program": "dft", "energy_above_hull_meV_per_atom": 63, "magnetic_order": "antiferromagnetic"}, "notes_on_the_results": {"notes": ["Holes: 2.32 mₑ along a, 13.2 along b and 130 along c, with a harmonic mean of 5.85. Their density-of-states mass, with all bands and valleys, is 6.88 mₑ. At the edge's own wavevector, the next band of its spin lies 0.31 eV lower. Among the states within 0.1 eV of the edge, that vertical distance falls to about 0.23 eV.", "The gap of these bands, 0.40 eV, is well under HSE06's, 1.82, but HSE06 can overstate the gaps of such compounds, so either may be the nearer.", "The real crystal may be a metal, without these band edges.", "The magnetic cell is twice as large as the crystal's primitive cell. That folds the bands, so the next band can be the same one, brought from another wavevector.", "The remaining notes are on the crystal's structure and ground state.", "The crystal's relaxation began in space group C2/m with 9 atoms in the primitive cell, and ended within 0.03 Å of the higher symmetry of space group Immm.", "Without a U, the gap in r²SCAN of a compound with moments on an open d shell can be several times too narrow.", "The ground state leaves out spin–orbit coupling, which is strong on Rh, and can change or remove the moments, and with them the order and any gap."], "on_the_method": {"known_error": "We have no test on magnets or on bands as narrow as its electrons' and holes', whose masses depend strongly on the functional, and whose real carriers often hop as small polarons."}}, "run_times": {"this_property": ["r²SCAN single point with band energies, 5 runs (18 atoms, 144 k-points, spin-polarised): from 9 s (bands at 1 k-point) to 37 s (bands at 189 k-points) on 16 vCPUs, summing to 2.1 min.", "BoltzTraP2, band interpolation and Boltzmann transport (18 atoms, 8 bands, 213 irreducible k-points): 5 s on 4 vCPUs (AMD EPYC).", "Together these used 34 vCPU-minutes."]}}